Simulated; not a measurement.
{"formula": "Cs3V2Cl9", "space_group": "P6_3/mmc", "property": "dielectric response", "method": {"name": "r²SCAN+U+rVV10 (U = 1 eV on V) finite displacements for the vibrations and the Born charges, by forces and Berry phases, and HSE06 perturbation theory for the electronic permittivity, at 0 K, in its magnetic order", "program": "dft", "known_error": "In our tests of this method on magnetic insulators in which HSE06 gave a value, most of them with a U, the electronic permittivity was typically 5% from the measured one (12 crystals, whose mean errors reached 10%), and the static one typically 7% (15, many measured at room temperature, whose mean errors reached 21%)."}, "notes": ["Perturbation theory here doesn't take r²SCAN with spin, so the electronic permittivity is HSE06's, on the same structure.", "The indices and the reflectance, at normal incidence, hold well below the gap and above the vibrations, and the polarisability is by Clausius and Mossotti's relation. A single permittivity is a mean over directions, and the single index and the reflectance follow from the mean electronic permittivity. The principal indices are listed lowest first, and the birefringence is their spread.", "Tensors have x along a and y in the plane of a and b, and a Born tensor is that of the atom at its site's listed position, with a row for each direction of the field. An element's sites are numbered in the structure's order.", "The listed frequencies are harmonic, at Γ and transverse, with each degenerate set given once. Stability away from Γ wasn't calculated.", "The remaining notes are on the crystal's structure and ground state.", "In our tests on five chlorides and bromides, the gap in r²SCAN with a U was up to 1.5 eV too narrow.", "r²SCAN+U+rVV10 can choose the wrong magnetic order, or give one to a crystal that really has none."], "caution": "Some of these results are doubtful; see the notes after them.", "values": {"static_permittivity": 5.49, "electronic_permittivity": 3.0, "ionic_permittivity": 2.49, "refractive_index": 1.73, "principal_refractive_indices": [1.729, 1.729, 1.739], "birefringence": 0.01, "reflectance_below_the_gap": 0.072, "electronic_polarisability_Å3_per_formula_unit": 37.9, "static_permittivity_tensor": [[5.21, 0, 0], [0, 5.21, 0], [0, 0, 6.05]], "electronic_permittivity_tensor": [[2.99, 0, 0], [0, 2.99, 0], [0, 0, 3.02]], "born_charges_e": [{"site": "Cs1", "mean": 1.34, "tensor": [[1.46, 0, 0], [0, 1.46, 0], [0, 0, 1.09]]}, {"site": "Cs2", "mean": 1.33, "tensor": [[1.3, 0, 0], [0, 1.3, 0], [0, 0, 1.4]]}, {"site": "V", "mean": 2.84, "tensor": [[2.73, 0, 0], [0, 2.73, 0], [0, 0, 3.05]]}, {"site": "Cl1", "mean": -1.06, "tensor": [[-0.69, 0, 0], [0, -1.14, 0], [0, 0, -1.33]]}, {"site": "Cl2", "mean": -1.08, "tensor": [[-0.76, 0, 0], [0, -1.5, -0.5], [0, -0.39, -1.0]]}], "infrared_active_frequencies_cm-1": [54, 59, 72, 77, 97, 141, 173, 185, 210, 243, 327, 341], "permittivity_that_each_adds": [0.04, 0.09, 0.51, 0.89, 0.01, 0.07, 0.08, 0.05, 0.02, 0.2, 0.13, 0.39], "other_optical_frequencies_cm-1": [23, 29, 41, 44, 54, 56, 56, 59, 72, 74, 76, 77, 79, 80, 94, 101, 105, 118, 120, 134, 135, 140, 141, 144, 158, 158, 176, 184, 189, 189, 199, 199, 209, 261, 269, 269, 322, 329, 334, 353, 363, 364], "highest_polar_longitudinal_frequency_cm-1": 374}, "structure": {"cell": {"a": 7.19, "c": 17.747}, "sites": [["Cs", "2b", 0, 0, 0.25], ["Cs", "4f", "1/3", "2/3", 0.0799], ["V", "4f", "1/3", "2/3", 0.6569], ["Cl", "6h", 0.5152, 0.0304, 0.25], ["Cl", "12k", 0.1748, 0.3496, 0.5899]], "relaxed_in": "r²SCAN+U+rVV10 (U = 1 eV on V)", "starting_structure": "a calculated one from the Materials Project"}, "ground_state": {"method": "r²SCAN+U+rVV10", "program": "dft", "energy_above_hull_meV_per_atom": 0, "magnetic_order": "antiferromagnetic", "kind_of_order_is_decided_in_this_method": false}, "notes_on_the_results": {"notes": ["Those differ slightly, which adds to the error of any difference between the runs, and can by itself fail a check.", "Of the 2.49 that the ions add to the mean permittivity, 0.89 comes from the vibration at 77 cm⁻¹ (kinetic energy 54% Cs, 32% Cl and 14% V), 0.51 from that at 72 cm⁻¹ (51% Cs, 35% Cl and 14% V) and 0.39 from that at 341 cm⁻¹ (56% V and 44% Cl). The polar vibrations' mean frequency, weighted by what each adds and taken over inverse squares, is 91 cm⁻¹.", "The lowest optical vibration's kinetic energy is 46% Cs, 39% Cl and 15% V, and the highest one's 52% Cl and 48% V.", "Where the gap without exact exchange is narrow or closed, as it is here, HSE06's electronic permittivity can be far off.", "The structure's symmetry forbids piezoelectricity.", "For comparison, the crystal was relaxed again and calculated wholly in PBEsol, with a U of 2.4 eV on V, without dispersion forces. Its volume there is 2.1% larger. Its gap on the k-mesh is then 1.39 eV. That gives a mean electronic permittivity of 3.22 and a static one of 6.72, with the lowest vibration at 20 cm⁻¹. That relaxation, and any run in PBEsol with phonons or Berry phases, count in this record's times, but not in its values.", "The remaining notes are on the crystal's structure and ground state.", "The magnetic order is undecided, since the lowest states are too close to rank with confidence.", "The gap depends on the order: in r²SCAN+U+rVV10 and on the same k-points, another state, with a net moment of 4.0 μB per formula unit, has a gap that is 0.28 eV narrower."]}, "run_times": {"this_property": ["r²SCAN+U+rVV10 finite-difference Γ-point phonons with their ground state (28 atoms, 32 k-points, spin-polarised): 21 min on 16 vCPUs (Intel Xeon).", "r²SCAN+U+rVV10 single point with Berry-phase polarisation, 14 runs (28 atoms, 32 k-points, spin-polarised): 17 s to 2.0 min each on 16 vCPUs, summing to 11 min.", "HSE06 single point (28 atoms, 9 k-points, spin-polarised): 4.3 min on 16 vCPUs (AMD EPYC).", "HSE06 DFPT permittivity and Born charges with their ground state (28 atoms, 9 k-points, further k-points of its own for the field's response, spin-polarised): 9.5 min on 32 vCPUs (AMD EPYC).", "PBEsol+U single point (28 atoms, 32 k-points, spin-polarised): 48 s on 4 vCPUs (AMD EPYC).", "PBEsol+U search for the lowest filling of the orbitals (28 atoms, 4 k-points, spin-polarised, light settings): 80 s on 4 vCPUs (AMD EPYC).", "PBEsol+U single point (28 atoms, 32 k-points, spin-polarised): 33 s on 4 vCPUs (AMD EPYC).", "PBEsol+U single point (28 atoms, 50 k-points, spin-polarised): 17 s on 16 vCPUs (AMD EPYC).", "PBEsol+U relaxation (28 atoms, 32 k-points, spin-polarised, 6 steps): 22 s on 16 vCPUs (AMD EPYC).", "PBEsol+U single point with band energies, 2 runs (28 atoms, 50 k-points, spin-polarised): 26 s (bands at 33 k-points) and 29 s (bands at 26 k-points) on 16 vCPUs (AMD EPYC).", "PBEsol+U DFPT Γ-point phonons, permittivity and Born charges with their ground state (28 atoms, 32 k-points, 32-point k-mesh for the field's response in a reduced basis, spin-polarised): 30 min on 32 vCPUs (AMD EPYC).", "Together these used 31 vCPU-hours."]}}